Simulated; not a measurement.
{"formula": "TiPtAu", "space_group": "P4/nmm", "property": "optical response and colour of a metal", "method": {"name": "r²SCAN", "program": "dft", "known_error": "In our tests on 21 metals, its reflectance near 633 nm missed the measured one by 4 percentage points in the median, but by 19 to 28 in copper, TiN and AuAl₂, and in an earlier test by 38 in VN."}, "notes": ["The spectrum is that of independent particles, without local fields or spin–orbit coupling. The free electrons' damping isn't calculated, but taken as 0.1 eV. The transitions between bands are smeared by 0.1 eV, and their lifetimes, which would smooth peaks and dips, are left out.", "A reflectance is a flat surface's at normal incidence, and the colour is that of its mirror reflection in daylight. They and ε are means over polarisations. The film is free-standing and has that mean ε, and the sunlight is AM1.5G. The sphere is far smaller than the wavelength, and a value for a range is a mean over photon energy.", "r²SCAN puts the filled d bands of Au too high, so any transitions from them begin too low, in a true metal by some tenths of an eV.", "The lowest plasmon is taken as the first energy at which ε₁ rises through zero with an ε₂ under 2, or under 5 if that zero is sharp. The strongest peak of energy loss can lie far higher. Over 8 eV ε₁ often grazes zero, so the plasmon can be many eV wide, and another zero could have counted. Its energy hasn't been tested against measurement."], "structure": {"origin_choice": 2, "cell": {"a": 3.372, "c": 8.541}, "sites": [["Ti", "2c", 0.25, 0.25, 0.2322], ["Pt", "2c", 0.25, 0.25, 0.9089], ["Au", "2c", 0.25, 0.25, 0.5883]], "relaxed_in": "r²SCAN", "starting_structure": "a guess, made by putting other elements into another crystal's structure, and relaxing or resizing it with learned potentials"}, "values": {"unscreened_plasma_energy_of_free_electrons_eV": 3.93, "least_unscreened_plasma_energy_over_polarisations_eV": 2.98, "polarisation_of_plasmon_and_onset": "across c", "lowest_plasmon_eV": 11.82, "interband_onset_eV": null, "reflectance_percent": {"450 nm": 52, "550 nm": 53, "633 nm": 51, "650 nm": 51}, "permittivity_at_633_nm": {"ε1": 17, "ε2": 23}, "interband_ε2": {"0.5 eV": 11, "0.75 eV": 6.7, "1 eV": 10, "1.25 eV": 13, "1.5 eV": 17, "2 eV": 23, "3 eV": 25, "5 eV": 9.9}, "colour_CIELAB": {"L*": 78, "a*": -2, "b*": 0, "C*": 2}, "sunlight_absorbed_by_an_opaque_piece_percent": 49, "daylight_through_a_10_nm_film_percent": 17, "width_of_hyperbolic_range_eV": 0.0, "absorption_of_a_small_sphere_in_water_um2_per_um3": {"400 to 700 nm": 7.8, "700 to 1350 nm": 3.1}, "mean_interband_ε2_from_800_to_2500_nm": 11}, "ground_state": {"method": "r²SCAN", "program": "dft", "energy_above_hull_meV_per_atom": 0, "magnetic_order": "none"}, "notes_on_the_results": {"notes": ["The free electrons' plasma energy is 3.93 eV (4.3 across c and 3.0 along c). The plasmon is given for light polarised across c, where the crystal conducts best. That polarisation's ε₁ first rises through zero at 0.80 eV, but with an ε₂ of 9.1 that is too damped to count as a plasmon. The lowest zero that is sharp, or has little loss, is the plasmon at 11.82 eV.", "Up to 8 eV, the mean ε₂ of the transitions between bands has a local peak of 26 at 2.3 eV. For light polarised across c, the ε₂ of the transitions between bands is already over 1 at 0.3 eV, the lowest energy that is looked at, so no onset is given. A clear window, in which it stays under 1 just above the plasmon, is looked for only where the plasmon lies under 5 eV.", "At 633 nm, depending on the polarisation, it reflects 50% across c and 53% along c, a contrast of 3 points.", "Between 0.5 and 5 eV, a small sphere of it in water absorbs with its most prominent peak at 0.76 eV, where its cross-section for each volume is 7.0 μm² per μm³ and ε is −3.7 + 9.0i for the polarisation that absorbs most. By 5 eV that cross-section has risen further, to 50. The sphere's plasmon needs ε₁ near −3.5 and a small ε₂.", "From 3.66 eV to 3.83 eV, ε₁ is negative for one polarisation and positive for another, and that is the widest of several such stretches. But to count as hyperbolic it has to be larger in size than ε₂ in both, and no such range is 0.05 eV wide. Within that stretch it comes nearest at 3.72 eV, where ε is 1.8 + 21i across c and −2.3 + 25i along c."]}, "run_times": {"this_property": ["r²SCAN single point with independent-particle optics (6 atoms, 588 k-points, 147-point k-mesh for the optics, 100 bands, k·p interpolation between the k-points): 36 s on 4 vCPUs (AMD EPYC)."]}}